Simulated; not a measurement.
{"formula": "MnScSn2Te5", "space_group": "Cmc2_1", "property": "Mössbauer parameters", "of": {"nucleus": "119Sn"}, "method": {"name": "r²SCAN+rVV10", "program": "dft", "known_error": "In our tests its isomer shifts missed 27 measured ones by 0.12 mm/s on average, and its splittings were typically a quarter off, and too large for tin(II)."}, "notes": ["The parameters are for atoms at rest. Velocities are for the γ ray of 23.87 keV. The splitting has the sign of eQVzz, for the excited level's tabulated quadrupole moment Q of −132 mb (Stone, IAEA, INDC(NDS)-0833, 2021). A site's number counts its element's sites in the structure's order.", "The hyperfine field rests on the calculated magnetic order, leaves out its orbital and dipolar parts, and isn't given as a value. At Sb in Pd₂MnSb it was 15% too large (Phys. Rev. C 13, OSTI 7362589).", "The isomer shift is against CaSnO₃ or SnO₂, from the density at the nucleus by a straight line that is fitted to the measured shifts of 27 sites. How well it ranks similar crystals hasn't been tested.", "Spin–orbit coupling is left out, which can move the gradients at and beside Sn and Te. In our tests it moved some heavy elements' by next to nothing, and Bi's in Bi₂Se₃ by over half.", "The gradients are those of the magnetic state, whose order, uneven filling of the orbitals or slight distortion can give a site a gradient or an asymmetry that the structure's symmetry forbids.", "The remaining notes are on the crystal's structure and ground state.", "r²SCAN+rVV10 can give a metal moments that are too large, or that the real one lacks, and can choose the wrong order."], "caution": "The crystal's structure or ground state is in some doubt; see the notes after the results.", "values": {"sites": {"Sn1": {"isomer_shift_mm_per_s": 3.16, "quadrupole_splitting_mm_per_s": 0.56, "Vzz_1e21_V_per_m2": -6.68, "asymmetry": 0.28, "Vzz_axis": "at 13° to its shortest bond (to Te)", "contact_hyperfine_field_T": null}, "Sn2": {"isomer_shift_mm_per_s": 3.25, "quadrupole_splitting_mm_per_s": -0.93, "Vzz_1e21_V_per_m2": 10.8, "asymmetry": 0.48, "Vzz_axis": "towards a neighbouring Te", "contact_hyperfine_field_T": null}}, "mean_isomer_shift_mm_per_s": 3.21}, "structure": {"cell": {"a": 4.181, "b": 19.306, "c": 13.928}, "sites": [["Mn", "4a", 0, 0.0802, 0], ["Sc", "4a", 0, 0.2987, 0.3911], ["Sn", "4a", 0, 0.3353, 0.7294], ["Sn", "4a", 0, 0.429, 0.0449], ["Te", "4a", 0, 0.0006, 0.1559], ["Te", "4a", 0, 0.1491, 0.3785], ["Te", "4a", 0, 0.1863, 0.7472], ["Te", "4a", 0, 0.2139, 0.0395], ["Te", "4a", 0, 0.4595, 0.3909]], "relaxed_in": "r²SCAN+rVV10", "starting_structure": "a calculated one from the Alexandria database"}, "ground_state": {"method": "r²SCAN+rVV10", "program": "dft", "energy_above_hull_meV_per_atom": 73, "magnetic_order": "ferromagnetic", "kind_of_order_is_decided_in_this_method": false}, "notes_on_the_results": {"notes": ["At Sn1 the calculation gives a contact hyperfine field of −7.2 T, counted as positive along the crystal's net spin moment.", "At Sn2 the calculation gives a contact hyperfine field of −17.1 T, counted as positive along the crystal's net spin moment.", "By Löwdin's projections, Sn1's valence shell holds 1.81 s and 2.04 p electrons, of which the p orbital along the axis of Vzz holds 0.73 electrons, and the two across it 0.65 each on average; Sn2's valence shell holds 1.83 s and 1.98 p electrons, of which the p orbital along the axis of Vzz holds 0.59 electrons, and the two across it 0.70 each on average. These counts move charge from anions to cations, so they compare only between sites with like neighbours, and to about 0.03 electron. In our tests an imbalance of under 0.2 electron followed the gradient poorly. In a few test crystals an s electron was worth about +3.6 mm/s of shift, and a p electron −0.4.", "The remaining notes are on the crystal's structure and ground state.", "The magnetic order is undecided, since the lowest states are too close to rank with confidence."]}, "run_times": {"this_property": ["r²SCAN+rVV10 single point with electric field gradients, 2 runs (18 atoms, spin-polarised): 3.5 min (180 k-points) and 5.9 min (432 k-points) on 16 vCPUs (AMD EPYC).", "r²SCAN+rVV10 single point (18 atoms, 320 k-points, spin-polarised): 6.0 min on 16 vCPUs (AMD EPYC).", "Together these used 4.1 vCPU-hours."]}}